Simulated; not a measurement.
{"formula": "HfNb3O6", "space_group": "R-3", "property": "point defect", "of": {"defect": "Cl on O's site", "site": ["O", "18f", 0.0222, 0.204, 0.6726]}, "method": {"name": "HSE06 supercell at one k-point, with the atoms held where r²SCAN left them after a search in PBEsol, and corrected for its size", "program": "VASP 6.6.1, with our DFT code for the band gap and the permittivities, and pydefect 0.10.1 for the correction", "known_error": "Twenty donors' levels were 0.13 eV from measured ones on average, but the eight deeper than 0.1 eV were 0.3 off and the worst 1.2."}, "notes": ["Only the nearest neighbours are listed, so longer bonds may be left out.", "The remaining notes are on the crystal's structure and ground state.", "The gap in r²SCAN is typically 20 to 30% too narrow, by our tests."], "caution": "Some of these results are doubtful; see the notes after them.", "values": {"host_band_gap_eV": 2.0, "stable_charges": null, "transition_levels": [{"charges": "+1/-1", "above_valence_band_eV": null, "below_conduction_band_eV": null}]}, "structure": {"cell": {"a": 8.152, "c": 14.552}, "sites": [["Hf", "6c", 0, 0, 0.2246], ["Nb", "18f", 0.0212, 0.21, 0.4226], ["O", "18f", 0.0222, 0.204, 0.6726], ["O", "18f", 0.0818, 0.5044, 0.8305]], "relaxed_in": "r²SCAN", "starting_structure": "a guess, made by putting other elements into another crystal's structure, and relaxing or resizing it with learned potentials"}, "ground_state": {"method": "r²SCAN", "program": "our DFT code", "energy_above_hull_meV_per_atom": 0, "magnetic_order": "none"}, "notes_on_the_results": {"notes": ["Charges from +1 to −1 were calculated, in a supercell of 80 atoms whose images lie 10.6 Å apart. There, at one k-point, VASP relaxed ten defect structures with PBEsol, and then, with r²SCAN, the best at each charge that the defect held. A relaxation stops, often at its first step in the second functional, once it is predicted to gain under 4 meV more in the first or 8 meV in the second, and that gain is counted. One that runs out of steps may have up to 50 meV left. The size correction (after Kumagai and Oba) uses a static permittivity of 12.9 to 13.1 by axis. Of two sites it is on the one that is lowest at a charge of +1, by 0.31 eV in PBEsol. Its other charges were started only there, and on another site its levels may differ.", "VASP then ran HSE06 on two of the defect's structures and on the perfect cell, with the atoms held. Those are the states that were stable in r²SCAN or might become so, and the hybrid hasn't tested any other charge. The valence-band top is the perfect cell's highest level, moved by r²SCAN's step from its k-point to the true top, and the gap of 2.0 eV is HSE06's by our DFT code. These values leave out spin–orbit coupling, which hardly changes the ground state's gap.", "The study in r²SCAN has these doubts. At a charge of −1, but for the move of the conduction-band bottom to HSE06's, electrons are bound hardly more deeply than in the perfect crystal, if at all, and may lie on the host. So that charge isn't counted. Whether a charge more negative than 0 is stable isn't known, since that turns on an energy that this method can't give. The hybrid ran only on its structures, so a level beside a charge of −1 isn't settled here either.", "As the Fermi level rises through the gap, the defect's charge seems to go from +1 to −1. (+1/−1) isn't settled: at a charge of 0, its electron might trap itself in so polar a crystal, and no distortion that would trap it was calculated. Whatever that state's energy, the charges +1 and −1 cross 1.51 eV above the valence-band top and 0.49 eV below the conduction-band bottom, so the donor level is at least that deep. The charge of −1 may not be stable at all, since the state at a charge of 0 may lie lower.", "Counting from the valence-band top, the study from r²SCAN's energies, in the same gap, has (+1/−1) unsettled at 1.38 eV. Not all of that study's levels are settled.", "At a charge of +1, it has 3 Nb at 2.41 to 2.83 Å, 1 Hf at 2.79 Å and 2 O at 2.86 Å, where O had 3 Nb at 2.11 to 2.30 Å, 1 Hf at 2.18 Å and 1 O at 3.04 Å, and lies 0.8 Å off the site. At a charge of −1, it has 3 Nb at 2.43 to 2.91 Å, 3 O at 2.79 to 2.96 Å and 1 Hf at 2.92 Å, where O had 3 Nb at 2.11 to 2.30 Å and 1 Hf at 2.18 Å, and lies 1.1 Å off the site."]}, "run_times": {"this_property": ["Our DFT code, r²SCAN single point (20 atoms, 50 k-points): 10 s on 4 vCPUs (Intel Xeon).", "Our DFT code, HSE06 single point with band energies (20 atoms, 4×4×4 k-mesh, bands at 1 k-point): 80 s on 16 vCPUs (Intel Xeon).", "Our DFT code, r²SCAN single point with band energies (20 atoms, 81 k-points, bands at 4 k-points): 19 s on 4 vCPUs (Intel Xeon).", "Our DFT code, r²SCAN DFPT Γ-point phonons, permittivity and Born charges with their ground state (20 atoms, 80 k-points, 6×6×6 k-mesh for the field's response in a reduced basis): 13 min on 16 vCPUs (Intel Xeon).", "pydefect, finite-size charge corrections, 11 runs: 2 to 3 s each on 4 vCPUs (Intel Xeon), summing to 23 s.", "Its runs, timed or not, include those on the perfect crystal, and the semilocal search for the defect's structures."]}}